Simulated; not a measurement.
{"formula": "Bi3SbS6", "space_group": "P2_1/m", "property": "vacancy", "of": {"defect": "Bi vacancy", "charge": 0}, "method": {"name": "r²SCAN+rVV10 supercell, relaxed in a fixed cell", "program": "dft", "known_error": "In 25 pure metals the vacancy's energy was 0.3 eV from the measured one on average and up to 1.1 eV off, and five vacancies other than O's in compounds with a gap were 0.2 to 1.1 eV too low; no alloy or metallic compound was checked, and of magnetic compounds only two oxides, whose O vacancies were 0.3 and 0.9 eV too high."}, "notes": ["Only the neutral defect was calculated, though in a crystal with a gap a charged one may cost less.", "An element's sites are numbered in the order in which the structure lists them.", "The values leave out spin–orbit coupling.", "The remaining notes are on the crystal's structure and ground state.", "Without spin–orbit coupling, the gap in r²SCAN+rVV10 of a compound of Pb, Bi or Po can be far wider than the real one, as it is in PbTe and Bi₂Te₃.", "With spin–orbit coupling a gap in r²SCAN+rVV10 is usually too narrow, so it needn't be nearer the real one than the gap without."], "structure": {"cell": {"a": 11.704, "b": 3.963, "c": 11.736, "beta": 107.53}, "sites": [["Bi", "2e", 0.0379, 0.25, 0.335], ["Bi", "2e", 0.4245, 0.25, 0.8485], ["Bi", "2e", 0.6555, 0.25, 0.571], ["Sb", "2e", 0.8138, 0.25, 0.0152], ["S", "2e", 0.0436, 0.25, 0.8898], ["S", "2e", 0.2293, 0.25, 0.2636], ["S", "2e", 0.3933, 0.25, 0.0678], ["S", "2e", 0.4298, 0.25, 0.6042], ["S", "2e", 0.7494, 0.25, 0.2005], ["S", "2e", 0.8746, 0.25, 0.5114]], "relaxed_in": "r²SCAN+rVV10", "starting_structure": "a calculated one from the Alexandria database"}, "values": {"formation_energy_with_its_atom_put_in_its_element_eV": null, "element_as": null, "change_of_net_moment_muB": null}, "ground_state": {"method": "r²SCAN+rVV10", "program": "dft", "energy_above_hull_meV_per_atom": 32, "magnetic_order": "none"}, "notes_on_the_results": {"notes": ["Its energy isn't settled. One S lies 8.5 Å away, about as far as the supercell reaches, yet its bond to one Sb, which is 5.9 Å from the defect, goes from 2.61 to 3.04 Å. So the distortion may be that of the defect and its copies together, and a lone one's may differ. In a supercell of 60 atoms that repeats every 11.7 Å, the calculation gave 2.31 eV for the vacancy on Bi2, against rhombohedral Bi (space group R-3m). Relaxed again without the vacancy, the supercell stays 0.14 eV above the undistorted crystal, so the vacancy is set against the undistorted one, with only 0.05 eV taken off for that. The cell's net moment changed by 1.00 μB. A lone vacancy's energy in this crystal may be very different, so nothing here counts as a value. A learned potential (PET-OMat) gave DFT its first guess. 24 further starting structures for DFT had a new bond between two of the vacancy's anions, or one anion moved into the empty site. One of the second kind gave the lowest form."]}, "run_times": {"this_property": ["The learned potential PET-OMat, relaxations of a supercell with a vacancy (59 atoms, 3 defect positions): 84 s on 16 vCPUs (AMD EPYC).", "r²SCAN+rVV10 relaxation in a fixed cell, 48 runs (4 k-points): from 31 s (60 atoms, 7 steps) to 3.0 min (59 atoms, spin-polarised, 20 steps) on 16 vCPUs (AMD EPYC), summing to 47 min.", "r²SCAN+rVV10 single point, 70 runs: from 13 s (59 atoms, 4 k-points) to 64 s (59 atoms, 12 k-points, spin-polarised) on 16 vCPUs (AMD EPYC), summing to 35 min.", "r²SCAN+rVV10 single point, 2 runs (20 atoms): 5 s (12 k-points) and 17 s (36 k-points) on 4 vCPUs (AMD EPYC 9R45).", "Together these used 22 vCPU-hours.", "Its runs, timed or not, include those on the perfect crystal, but not any shared ones behind its element's energy."]}}